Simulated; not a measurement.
{"formula": "LaB6", "space_group": "Pm-3m", "property": "surface energy and work function", "of": {"face": "(1 1 0)", "termination": "half a plane of LaB2, with 2 B at 0.88 Å beneath it as cut"}, "method": {"name": "r²SCAN on a slab", "program": "dft", "known_error": "In our r²SCAN tests, work functions were 0.2 eV too low on average and up to 0.7 (37 faces of 16 crystals), and five elements' mean surface energies within 21% of measurement; compounds' are untested."}, "notes": ["The surface stress is rough: in our test on one face of a metal, it went from 0.8 to 1.9 N/m with the mesh and the thickness.", "The cut leaves half of one plane on each side, and a face that ends in a whole plane can have very different values. The measurements needn't be of this ending.", "The cut breaks 49.2 La–B (3.05 Å) and 24.6 B–B (1.76 Å) bonds per nm², for the two new faces together.", "The slab is bare and stoichiometric. A learned potential (PET-OMat) chose its cut and starting positions, from which r²SCAN relaxed it. A reconstruction may have been missed, and no other thickness was tried."], "structure": {"cell": {"a": 4.153}, "sites": [["La", "1a", 0, 0, 0], ["B", "6f", 0.2, 0.5, 0.5]], "relaxed_in": "r²SCAN", "starting_structure": "a measured one from the Crystallography Open Database", "slab": {"atoms": 56, "thickness_A": 11.7, "surface_cell": {"a": 5.87, "b": 8.31, "gamma": 90.0}}}, "values": {"surface_energy_J_per_m2": 1.97, "work_function_eV": 3.46, "tensile_surface_stress_averaged_over_directions_N_per_m": 0.9, "outer_atoms_move_out_from_slab_middle_A": {"La": -0.25, "B": -0.07}}, "measured": ["The measured work function is about 2.66 eV, by thermionic emission (quoted by Zhukova et al., arXiv:1811.00104, 2018).", "The measured work function is 2.57 eV, on the (100) face, at room temperature, by field-emission retarding potential, on a single crystal (Swanson et al., RADC-TR-82-12, 1982).", "The measured work function is 2.65 eV, on the (110) face, of composition LaB₅.₈₆, at room temperature, by field-emission retarding potential, on a single crystal (Swanson et al., RADC-TR-82-12, 1982).", "The measured work function is 2.2 ± 0.1 eV, for the clean (210) face, at room temperature, by ultraviolet spectroscopy, on a single crystal (from a paper on the web site osti.gov).", "A measured value depends on the face, and on how clean and flat the surface was.", "Measured: work function 2.5 eV (single crystal, (110) face).", "Measured: work function 2.5 eV (single crystal, (110) face, 298 K, clean, photoelectron spectroscopy)."], "ground_state": {"method": "r²SCAN", "program": "dft", "energy_above_hull_meV_per_atom": 0, "magnetic_order": "none"}, "run_times": {"this_property": ["The learned potential PET-OMat, first guess at the structure, which DFT may not use (7 atoms): 9 s on 4 vCPUs (AMD EPYC).", "The learned potential PET-OMat, screening and relaxations of candidate slabs, 3 runs (at most 112 atoms): from 66 s (1 face) to 3.2 min (7 faces) on 16 vCPUs (AMD EPYC), summing to 5.5 min.", "r²SCAN relaxation in a fixed cell, 4 runs (cell with vacuum): from 11 s (35 atoms, 49 k-points, 4 steps) to 28 s (56 atoms, 35 k-points, 5 steps) on 16 vCPUs (AMD EPYC), summing to 69 s.", "r²SCAN single point, 6 runs: from 10 s (35 atoms, 100 k-points, cell with vacuum) to 33 s (56 atoms, 70 k-points, cell with vacuum) on 16 vCPUs (AMD EPYC), summing to 1.7 min.", "r²SCAN single point, 2 runs (7 atoms): 12 s (3,136 k-points) and 25 s (2,800 k-points) on 4 vCPUs (AMD EPYC).", "Together these used 2.3 vCPU-hours.", "These runs were for 4 cuts of its faces together."]}}